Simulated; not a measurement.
{"formula": "MgHg3S4", "space_group": "P-43m", "property": "vacancy", "of": {"defect": "Mg vacancy", "charge": 0}, "method": {"name": "r²SCAN+rVV10 supercell, relaxed in a fixed cell", "program": "dft", "known_error": "In 25 pure metals the vacancy's energy was 0.3 eV from the measured one on average and up to 1.1 eV off, and five vacancies other than O's in compounds with a gap were 0.2 to 1.1 eV too low; no alloy or metallic compound was checked, and of magnetic compounds only two oxides, whose O vacancies were 0.3 and 0.9 eV too high."}, "notes": ["It is in a supercell of 64 atoms that repeats every 11.7 Å.", "In the compound the chemical potential of Mg is at most its element's, and wherever it is lower, the vacancy costs less by as much.", "Only the neutral defect was calculated, though in a crystal with a gap a charged one may cost less.", "The values leave out spin–orbit coupling.", "The remaining notes are on the crystal's structure and ground state.", "Without spin–orbit coupling, a narrow gap in r²SCAN+rVV10 of a compound of Sb, Te, Hg or Tl can be too wide as well as too narrow."], "caution": "Some of these results are doubtful; see the notes after them.", "values": {"formation_energy_with_its_atom_put_in_its_element_eV": 4.96, "element_as": "hcp Mg (space group P6_3/mmc)", "change_of_net_moment_muB": 0.0}, "structure": {"cell": {"a": 5.83}, "sites": [["Mg", "1a", 0, 0, 0], ["Hg", "3c", 0, 0.5, 0.5], ["S", "4e", 0.2422, 0.2422, 0.2422]], "relaxed_in": "r²SCAN+rVV10", "starting_structure": "a calculated one from the Alexandria database"}, "ground_state": {"method": "r²SCAN+rVV10", "program": "dft", "energy_above_hull_meV_per_atom": 54, "magnetic_order": "none"}, "notes_on_the_results": {"notes": ["With no atom moved, it would take 5.94 eV in a run without spin, and perhaps far less with spin.", "Relaxing moves the nearest atoms: 4 S by 0.18 to 0.64 Å inwards. The distances that shorten by 0.4 Å or more, to under 3.6 Å, are 1 S–S from 3.99 to 2.09 Å and 4 S–S from 3.99 to 3.51 Å.", "The crystal's gap in r²SCAN+rVV10 is 0.76 eV, and the vacancy leaves no level deep in it, and no free electrons or holes.", "A learned potential (PET-OMat) gave DFT its first guess. It also pushed the atoms around this vacancy to look for other minima, and the lowest that it reached in that way led DFT to the form that counts. Such a search can miss a still lower one. A further starting structure for DFT had a new bond between two of the vacancy's anions. That gave no clearly lower form. Also relaxed: the same site from its first guess, 0.55 eV higher (its largest move is S's 0.21 Å)."]}, "run_times": {"this_property": ["The learned potential PET-OMat, relaxations of a supercell with a vacancy (63 atoms, 1 defect position): 27 s on 16 vCPUs (Intel Xeon).", "r²SCAN+rVV10 relaxation in a fixed cell, 3 runs (2×2×2 k-mesh): from 23 s (63 atoms, 4 steps) to 43 s (64 atoms, 6 steps) on 16 vCPUs (AMD EPYC), summing to 1.7 min.", "r²SCAN+rVV10 relaxation in a fixed cell (63 atoms, 2×2×2 k-mesh, 7 steps): 5 s on one H100 GPU.", "r²SCAN+rVV10 single point, 6 runs (63 atoms): from 27 s (2×2×2 k-mesh, spin-polarised) to 51 s (32 k-points) on 16 vCPUs (AMD EPYC), summing to 4.0 min.", "r²SCAN+rVV10 single point, 3 runs: from 5 s (8 atoms, 4×4×4 k-mesh) to 4.1 min (63 atoms, 2×2×2 k-mesh, spin-polarised) on 4 vCPUs, summing to 8.1 min.", "Together these used 2.2 vCPU-hours and 5 s of an H100.", "Its runs, timed or not, include those on the perfect crystal, but not any shared ones behind its element's energy."]}}